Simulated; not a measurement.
{"material": "amorphous Zn₀.₉Ga₀.₁O₀.₇₆N₀.₁₉ on GaN", "family": "amorphous insulators on GaN and silicon carbide", "design": {"channel": "GaN", "host": "Zn", "guest": "Ga", "share": 0.1, "nitrogen": 0.2}, "what": "one periodic stack of amorphous Zn₀.₉Ga₀.₁O₀.₇₆N₀.₁₉ and GaN(0001), with two interfaces", "formula": "Ga128Zn70H18N136O67", "method": "Quenched from the melt with the learned potential PET-MAD, and partly relaxed in r²SCAN with the channel's inner planes held. The barriers use this stack's line-up, HSE06 edges for the channel, and dielectric-dependent PBE0 edges for the vibrating glass. The channel is two mirrored halves, whose backs are capped with hydrogen and face each other across a gap.", "check_against_measurements": {"summary": "Barriers for holes were compared with 18 photoemission values from three groups, mostly of simple oxides on GaN. A change of insulator within one group's values was 0.63 eV off, against 1.03 eV for predicting no change, but among the metal oxides alone it was hardly better than predicting no change. Barriers for electrons failed the same check (1.6 eV off, no better than no change), and oxynitrides, the interface's own dipole and the other properties are unchecked.", "properties": {"barrier for holes": {"bar": "missed, with an error in a change of 0.63 eV, where 0.5 was allowed and predicting no change gives 1.03", "least_change_taken_as_resolved": "0.65 eV"}}, "failed": {"barrier for electrons": "an error in a change of 1.63 eV, against a bar of 0.50 and 1.60 for predicting no change"}}, "known_limit": "Against 12 measured cases on GaN and SiC, ten of this method's conduction edges were within about 0.8 eV, as often high as low. MgO's was about 3 eV too low, and that of an oxide of Al and Ti 1.5 eV too high. So a change in the barrier for electrons between insulators was no better than predicting none.", "caveats": ["By our own rule, a cell is partly crystallised if its cations' strongest Bragg peak is over half a perfect crystal's. Glassy ones have 0.15 to 0.4 of it, and some lie between.", "The hybrid's gaps of these glasses can miss those of real films by about 2 eV either way. Silica's is 9.9 eV against a measured 8.9 (Afanas'ev and Stesmans, 2000), and MgO's barriers on GaN are 2.3 eV for holes and 0.1 for electrons, against a measured 1.2 and 2.8 (Supardan and colleagues, 2019)."], "against_photoemission": "This very pair wasn't compared. In the check's ZnO on GaN, the barrier for holes is 0.71 eV below one group's measured value. Nitrogen moves the valence edge, and this design may miss by another amount.", "quench_ps": 14.7, "partly_crystallised": false, "strongest_bragg_peak_of_the_cations": 0.329, "barriers_ev": {"electrons": -1.158, "holes": 0.246}, "r2scan_gap_at_one_k_point_ev": 0.648, "largest_force_left_ev_angstrom": 0.137, "structure_from_learned_potential": {"lattice_angstrom": [[9.567, 5.524, 0.0], [-9.567, 5.524, 0.0], [0.0, 0.0, 51.368]], "sites_fractional": [["Ga", 0.9993, 0.5035, 0.5445], ["Ga", 0.1665, 0.8337, 0.5471], ["Ga", 0.9973, 0.999, 0.547], ["Ga", 0.1608, 0.3333, 0.5444], ["Ga", 0.3331, 0.6676, 0.5449], ["Ga", 0.3309, 0.1638, 0.5452], ["Ga", 0.494, 0.4971, 0.5449], ["Ga", 0.662, 0.8338, 0.5476], ["Ga", 0.5021, 0.004, 0.5457], ["Ga", 0.6671, 0.3381, 0.5452], ["Ga", 0.829, 0.6656, 0.544], ["Ga", 0.8318, 0.1674, 0.5481], ["N", 0.1667, 0.6695, 0.5333], ["N", 0.3319, 0.9981, 0.5337], ["N", 0.1632, 0.1651, 0.5338], ["N", 0.3289, 0.4987, 0.5328], ["N", 0.4989, 0.8359, 0.5332], ["N", 0.4972, 0.3313, 0.5332], ["N", 0.6618, 0.6666, 0.5333], ["N", 0.8322, 0.0011, 0.5347], ["N", 0.6687, 0.1708, 0.5339], ["N", 0.8325, 0.5017, 0.5324], ["N", 0.9996, 0.8344, 0.5342], ["N", 0.9942, 0.3332, 0.5334], ["Ga", 0.1669, 0.6676, 0.4955], ["Ga", 0.3332, 0.9992, 0.4957], ["Ga", 0.166, 0.166, 0.4957], ["Ga", 0.3329, 0.5, 0.4952], ["Ga", 0.5005, 0.8338, 0.4956], ["Ga", 0.4998, 0.333, 0.4954], ["Ga", 0.6658, 0.6673, 0.4956], ["Ga", 0.8331, 0.0002, 0.4964], ["Ga", 0.6676, 0.1672, 0.4959], ["Ga", 0.8332, 0.5, 0.4949], ["Ga", 0.0007, 0.8341, 0.4959], ["Ga", 0.9984, 0.3327, 0.4956], ["N", 0.0, 0.5, 0.4832], ["N", 0.1667, 0.8333, 0.4832], ["N", 0.0, 0.0, 0.4832], ["N", 0.1667, 0.3333, 0.4832], ["N", 0.3333, 0.6667, 0.4832], ["N", 0.3333, 0.1667, 0.4832], ["N", 0.5, 0.5, 0.4832], ["N", 0.6667, 0.8333, 0.4832], ["N", 0.5, 0.0, 0.4832], ["N", 0.6667, 0.3333, 0.4832], ["N", 0.8333, 0.6667, 0.4832], ["N", 0.8333, 0.1667, 0.4832], ["Ga", 0.0, 0.5, 0.4451], ["Ga", 0.1667, 0.8333, 0.4451], ["Ga", 0.0, 0.0, 0.4451], ["Ga", 0.1667, 0.3333, 0.4451], ["Ga", 0.3333, 0.6667, 0.4451], ["Ga", 0.3333, 0.1667, 0.4451], ["Ga", 0.5, 0.5, 0.4451], ["Ga", 0.6667, 0.8333, 0.4451], ["Ga", 0.5, 0.0, 0.4451], ["Ga", 0.6667, 0.3333, 0.4451], ["Ga", 0.8333, 0.6667, 0.4451], ["Ga", 0.8333, 0.1667, 0.4451], ["N", 0.1667, 0.6667, 0.4326], ["N", 0.3333, 1.0, 0.4326], ["N", 0.1667, 0.1667, 0.4326], ["N", 0.3333, 0.5, 0.4326], ["N", 0.5, 0.8333, 0.4326], ["N", 0.5, 0.3333, 0.4326], ["N", 0.6667, 0.6667, 0.4326], ["N", 0.8333, 1.0, 0.4326], ["N", 0.6667, 0.1667, 0.4326], ["N", 0.8333, 0.5, 0.4326], ["N", 0.0, 0.8333, 0.4326], ["N", 1.0, 0.3333, 0.4326], ["Ga", 0.1667, 0.6667, 0.3945], ["Ga", 0.3333, 1.0, 0.3945], ["Ga", 0.1667, 0.1667, 0.3945], ["Ga", 0.3333, 0.5, 0.3945], ["Ga", 0.5, 0.8333, 0.3945], ["Ga", 0.5, 0.3333, 0.3945], ["Ga", 0.6667, 0.6667, 0.3945], ["Ga", 0.8333, 1.0, 0.3945], ["Ga", 0.6667, 0.1667, 0.3945], ["Ga", 0.8333, 0.5, 0.3945], ["Ga", 0.0, 0.8333, 0.3945], ["Ga", 1.0, 0.3333, 0.3945], ["N", 0.0, 0.5, 0.3821], ["N", 0.1667, 0.8333, 0.3821], ["N", 0.0, 0.0, 0.3821], ["N", 0.1667, 0.3333, 0.3821], ["N", 0.3333, 0.6667, 0.3821], ["N", 0.3333, 0.1667, 0.3821], ["N", 0.5, 0.5, 0.3821], ["N", 0.6667, 0.8333, 0.3821], ["N", 0.5, 0.0, 0.3821], ["N", 0.6667, 0.3333, 0.3821], ["N", 0.8333, 0.6667, 0.3821], ["N", 0.8333, 0.1667, 0.3821], ["Ga", 0.0, 0.5, 0.344], ["Ga", 0.1667, 0.8333, 0.344], ["Ga", 0.0, 0.0, 0.344], ["Ga", 0.1667, 0.3333, 0.344], ["Ga", 0.3333, 0.6667, 0.344], ["Ga", 0.3333, 0.1667, 0.344], ["Ga", 0.5, 0.5, 0.344], ["Ga", 0.6667, 0.8333, 0.344], ["Ga", 0.5, 0.0, 0.344], ["Ga", 0.6667, 0.3333, 0.344], ["Ga", 0.8333, 0.6667, 0.344], ["Ga", 0.8333, 0.1667, 0.344], ["N", 0.1667, 0.6667, 0.3315], ["N", 0.3333, 1.0, 0.3315], ["N", 0.1667, 0.1667, 0.3315], ["N", 0.3333, 0.5, 0.3315], ["N", 0.5, 0.8333, 0.3315], ["N", 0.5, 0.3333, 0.3315], ["N", 0.6667, 0.6667, 0.3315], ["N", 0.8333, 1.0, 0.3315], ["N", 0.6667, 0.1667, 0.3315], ["N", 0.8333, 0.5, 0.3315], ["N", 0.0, 0.8333, 0.3315], ["N", 1.0, 0.3333, 0.3315], ["H", 0.3333, 1.0, 0.3116], ["H", 0.1667, 0.1667, 0.3116], ["H", 0.3333, 0.5, 0.3116], ["H", 0.5, 0.8333, 0.3116], ["H", 0.6667, 0.6667, 0.3116], ["H", 0.6667, 0.1667, 0.3116], ["H", 0.8333, 0.5, 0.3116], ["H", 0.0, 0.8333, 0.3116], ["H", 1.0, 0.3333, 0.3116], ["Ga", 0.001, 0.5026, 0.0004], ["Ga", 0.1715, 0.8375, 0.0018], ["Ga", 0.9972, 0.9972, 0.0016], ["Ga", 0.1693, 0.336, 0.9997], ["Ga", 0.3339, 0.6673, 0.9995], ["Ga", 0.3288, 0.1639, 0.0014], ["Ga", 0.5017, 0.496, 0.9967], ["Ga", 0.6631, 0.8327, 0.9993], ["Ga", 0.5008, 0.0032, 0.9982], ["Ga", 0.6633, 0.3303, 0.0021], ["Ga", 0.8324, 0.6658, 0.0013], ["Ga", 0.8359, 0.169, 0.9993], ["N", 0.1677, 0.6677, 0.0126], ["N", 0.3369, 0.0019, 0.0135], ["N", 0.163, 0.1663, 0.0127], ["N", 0.3369, 0.5016, 0.0116], ["N", 0.4989, 0.8354, 0.0118], ["N", 0.4963, 0.3308, 0.0129], ["N", 0.6656, 0.6673, 0.0119], ["N", 0.8308, 1.0, 0.0119], ["N", 0.6691, 0.165, 0.0125], ["N", 0.8325, 0.4988, 0.0128], ["N", 0.0008, 0.8327, 0.0131], ["N", 0.0007, 0.335, 0.0121], ["Ga", 0.1673, 0.6666, 0.0506], ["Ga", 0.3347, 0.0006, 0.0509], ["Ga", 0.1665, 0.1671, 0.0507], ["Ga", 0.3347, 0.5004, 0.0498], ["Ga", 0.4999, 0.8339, 0.05], ["Ga", 0.4994, 0.3339, 0.0506], ["Ga", 0.6656, 0.6663, 0.05], ["Ga", 0.8324, 0.9999, 0.0503], ["Ga", 0.6668, 0.1656, 0.0504], ["Ga", 0.8335, 0.4999, 0.0508], ["Ga", 0.0001, 0.8331, 0.051], ["Ga", 0.0001, 0.3333, 0.0503], ["N", 0.0, 0.5, 0.063], ["N", 0.1667, 0.8333, 0.063], ["N", 0.0, 0.0, 0.063], ["N", 0.1667, 0.3333, 0.063], ["N", 0.3333, 0.6667, 0.063], ["N", 0.3333, 0.1667, 0.063], ["N", 0.5, 0.5, 0.063], ["N", 0.6667, 0.8333, 0.063], ["N", 0.5, 0.0, 0.063], ["N", 0.6667, 0.3333, 0.063], ["N", 0.8333, 0.6667, 0.063], ["N", 0.8333, 0.1667, 0.063], ["Ga", 0.0, 0.5, 0.1011], ["Ga", 0.1667, 0.8333, 0.1011], ["Ga", 0.0, 0.0, 0.1011], ["Ga", 0.1667, 0.3333, 0.1011], ["Ga", 0.3333, 0.6667, 0.1011], ["Ga", 0.3333, 0.1667, 0.1011], ["Ga", 0.5, 0.5, 0.1011], ["Ga", 0.6667, 0.8333, 0.1011], ["Ga", 0.5, 0.0, 0.1011], ["Ga", 0.6667, 0.3333, 0.1011], ["Ga", 0.8333, 0.6667, 0.1011], ["Ga", 0.8333, 0.1667, 0.1011], ["N", 0.1667, 0.6667, 0.1136], ["N", 0.3333, 1.0, 0.1136], ["N", 0.1667, 0.1667, 0.1136], ["N", 0.3333, 0.5, 0.1136], ["N", 0.5, 0.8333, 0.1136], ["N", 0.5, 0.3333, 0.1136], ["N", 0.6667, 0.6667, 0.1136], ["N", 0.8333, 1.0, 0.1136], ["N", 0.6667, 0.1667, 0.1136], ["N", 0.8333, 0.5, 0.1136], ["N", 0.0, 0.8333, 0.1136], ["N", 1.0, 0.3333, 0.1136], ["Ga", 0.1667, 0.6667, 0.1517], ["Ga", 0.3333, 1.0, 0.1517], ["Ga", 0.1667, 0.1667, 0.1517], ["Ga", 0.3333, 0.5, 0.1517], ["Ga", 0.5, 0.8333, 0.1517], ["Ga", 0.5, 0.3333, 0.1517], ["Ga", 0.6667, 0.6667, 0.1517], ["Ga", 0.8333, 1.0, 0.1517], ["Ga", 0.6667, 0.1667, 0.1517], ["Ga", 0.8333, 0.5, 0.1517], ["Ga", 0.0, 0.8333, 0.1517], ["Ga", 1.0, 0.3333, 0.1517], ["N", 0.0, 0.5, 0.1641], ["N", 0.1667, 0.8333, 0.1641], ["N", 0.0, 0.0, 0.1641], ["N", 0.1667, 0.3333, 0.1641], ["N", 0.3333, 0.6667, 0.1641], ["N", 0.3333, 0.1667, 0.1641], ["N", 0.5, 0.5, 0.1641], ["N", 0.6667, 0.8333, 0.1641], ["N", 0.5, 0.0, 0.1641], ["N", 0.6667, 0.3333, 0.1641], ["N", 0.8333, 0.6667, 0.1641], ["N", 0.8333, 0.1667, 0.1641], ["Ga", 0.0, 0.5, 0.2022], ["Ga", 0.1667, 0.8333, 0.2022], ["Ga", 0.0, 0.0, 0.2022], ["Ga", 0.1667, 0.3333, 0.2022], ["Ga", 0.3333, 0.6667, 0.2022], ["Ga", 0.3333, 0.1667, 0.2022], ["Ga", 0.5, 0.5, 0.2022], ["Ga", 0.6667, 0.8333, 0.2022], ["Ga", 0.5, 0.0, 0.2022], ["Ga", 0.6667, 0.3333, 0.2022], ["Ga", 0.8333, 0.6667, 0.2022], ["Ga", 0.8333, 0.1667, 0.2022], ["N", 0.1667, 0.6667, 0.2147], ["N", 0.3333, 1.0, 0.2147], ["N", 0.1667, 0.1667, 0.2147], ["N", 0.3333, 0.5, 0.2147], ["N", 0.5, 0.8333, 0.2147], ["N", 0.5, 0.3333, 0.2147], ["N", 0.6667, 0.6667, 0.2147], ["N", 0.8333, 1.0, 0.2147], ["N", 0.6667, 0.1667, 0.2147], ["N", 0.8333, 0.5, 0.2147], ["N", 0.0, 0.8333, 0.2147], ["N", 1.0, 0.3333, 0.2147], ["H", 0.3333, 1.0, 0.2346], ["H", 0.1667, 0.1667, 0.2346], ["H", 0.3333, 0.5, 0.2346], ["H", 0.5, 0.8333, 0.2346], ["H", 0.6667, 0.6667, 0.2346], ["H", 0.6667, 0.1667, 0.2346], ["H", 0.8333, 0.5, 0.2346], ["H", 0.0, 0.8333, 0.2346], ["H", 1.0, 0.3333, 0.2346], ["N", 0.6156, 0.9068, 0.7066], ["Zn", 0.6341, 0.0633, 0.8775], ["O", 0.5407, 0.5446, 0.7135], ["N", 0.3986, 0.3365, 0.7697], ["O", 0.6767, 0.3619, 0.5813], ["O", 0.3264, 0.8148, 0.909], ["Zn", 0.3926, 0.1272, 0.8897], ["O", 0.3222, 0.1521, 0.5813], ["Zn", 0.2741, 0.1934, 0.7469], ["Zn", 0.4941, 0.8392, 0.5968], ["O", 0.8501, 0.904, 0.7405], ["Zn", 0.3457, 0.8452, 0.9471], ["Zn", 0.9257, 0.9599, 0.7758], ["Zn", 0.0122, 0.1647, 0.8162], ["N", 0.5672, 0.187, 0.8699], ["Ga", 0.4851, 0.1708, 0.9499], ["Zn", 0.5313, 0.2085, 0.8348], ["Ga", 0.772, 0.5909, 0.6469], ["Zn", 0.2461, 0.1465, 0.7969], ["Zn", 0.186, 0.6784, 0.6013], ["O", 0.922, 0.651, 0.6247], ["Zn", 0.1074, 0.126, 0.6997], ["Zn", 0.6474, 0.6592, 0.5935], ["O", 0.3312, 0.6715, 0.9629], ["O", 0.334, 0.6631, 0.5808], ["Zn", 0.1001, 0.4401, 0.6536], ["O", 0.1375, 0.0275, 0.6651], ["Zn", 0.443, 0.48, 0.6467], ["O", 0.8222, 0.6553, 0.5802], ["Zn", 0.1702, 0.8178, 0.8946], ["Zn", 0.9949, 0.3495, 0.601], ["O", 0.7045, 0.0323, 0.9096], ["Zn", 0.0933, 0.0413, 0.8918], ["Zn", 0.0157, 0.69, 0.9507], ["O", 0.18, 0.8517, 0.9655], ["N", 0.461, 0.2479, 0.919], ["Zn", 0.8163, 0.3528, 0.659], ["Ga", 0.8709, 0.0998, 0.6572], ["O", 0.7467, 0.7454, 0.915], ["Zn", 0.6843, 0.4964, 0.9465], ["N", 0.9943, 0.6659, 0.8795], ["O", 0.5001, 0.8633, 0.802], ["O", 0.6707, 0.951, 0.8534], ["O", 0.6938, 0.427, 0.6675], ["O", 0.2057, 0.2388, 0.8241], ["O", 0.1348, 0.1341, 0.9237], ["Zn", 0.715, 0.1969, 0.7498], ["O", 0.8355, 0.3608, 0.6212], ["Zn", 0.3614, 0.4006, 0.7007], ["O", 0.1414, 0.3245, 0.5803], ["O", 0.8322, 0.168, 0.585], ["Ga", 0.9588, 0.5241, 0.9028], ["O", 0.4335, 0.0449, 0.6734], ["O", 0.0611, 0.8491, 0.923], ["N", 0.6553, 0.8306, 0.5843], ["O", 0.9957, 0.4524, 0.6821], ["Zn", 0.7083, 0.5158, 0.8319], ["O", 0.7507, 0.1607, 0.6664], ["O", 0.7575, 0.7004, 0.8359], ["O", 0.8606, 0.491, 0.823], ["Zn", 0.8264, 0.3264, 0.8044], ["O", 0.505, 0.1918, 0.6217], ["O", 0.3518, 0.8472, 0.6213], ["Zn", 0.9938, 0.3242, 0.7085], ["Zn", 0.2028, 0.2101, 0.6498], ["Zn", 0.6629, 0.0122, 0.9464], ["O", 0.9992, 0.517, 0.5806], ["O", 0.4795, 0.4856, 0.5808], ["Ga", 0.8446, 0.5056, 0.598], ["O", 0.1705, 0.325, 0.7063], ["Zn", 0.3183, 0.7291, 0.8181], ["Zn", 0.9885, 0.815, 0.5975], ["O", 0.6544, 0.3161, 0.9661], ["Zn", 0.6433, 0.3199, 0.8987], ["Zn", 0.3584, 0.0126, 0.6017], ["N", 0.1675, 0.7588, 0.8235], ["O", 0.3119, 0.1406, 0.9653], ["O", 0.3238, 0.5649, 0.8034], ["N", 0.9784, 0.2945, 0.7971], ["N", 0.7934, 0.4375, 0.9209], ["O", 0.2219, 0.9956, 0.8729], ["Zn", 0.4883, 0.7076, 0.7812], ["Zn", 0.5, 0.234, 0.658], ["N", 0.8678, 0.1899, 0.7336], ["Zn", 0.7617, 0.9095, 0.9], ["O", 0.1649, 0.3367, 0.9638], ["Zn", 0.0584, 0.7201, 0.7919], ["Zn", 0.5091, 0.9019, 0.7363], ["O", 0.7966, 0.7152, 0.6732], ["N", 0.5018, 0.0154, 0.9608], ["Zn", 0.2335, 0.6513, 0.7512], ["Ga", 0.8033, 0.0056, 0.7188], ["O", 0.3566, 0.0706, 0.8111], ["Zn", 0.0256, 0.6363, 0.6974], ["Zn", 0.6689, 0.196, 0.6015], ["Zn", 0.4755, 0.027, 0.7899], ["O", 0.2207, 0.075, 0.719], ["N", 0.8183, 0.9388, 0.6373], ["N", 0.8371, 0.974, 0.8088], ["Zn", 0.9835, 0.2192, 0.7641], ["O", 0.6204, 0.6507, 0.7753], ["Zn", 0.3037, 0.6357, 0.9049], ["Zn", 0.8197, 0.9873, 0.6002], ["Zn", 0.8174, 0.8158, 0.9494], ["O", 0.3873, 0.3177, 0.6699], ["O", 0.6241, 0.5785, 0.6282], ["N", 0.8786, 0.6029, 0.7213], ["N", 0.5204, 0.4955, 0.9605], ["Ga", 0.1494, 0.0007, 0.9473], ["O", 0.6599, 0.8386, 0.9623], ["O", 0.5238, 0.0547, 0.754], ["O", 0.1648, 0.8339, 0.584], ["Zn", 0.508, 0.5091, 0.7507], ["Zn", 0.8173, 0.892, 0.8452], ["Zn", 0.8857, 0.7553, 0.7399], ["Zn", 0.717, 0.5516, 0.6998], ["Zn", 0.2526, 0.9833, 0.6912], ["Zn", 0.1699, 0.4952, 0.9475], ["O", 0.1048, 0.1262, 0.77], ["Zn", 0.1708, 0.1783, 0.5947], ["Zn", 0.5847, 0.0235, 0.6836], ["O", 0.0047, 0.5129, 0.9638], ["O", 0.1935, 0.7852, 0.6849], ["N", 0.0739, 0.5854, 0.7686], ["Zn", 0.8321, 0.3396, 0.949], ["O", 0.9883, 0.9856, 0.9649], ["O", 0.7371, 0.3576, 0.7693], ["O", 0.6502, 0.1455, 0.8115], ["Zn", 0.305, 0.4858, 0.5982], ["Zn", 0.0173, 0.1701, 0.948], ["O", 0.3135, 0.3322, 0.6205], ["Zn", 0.0062, 0.6279, 0.8442], ["O", 0.9347, 0.7783, 0.7783], ["Zn", 0.5703, 0.3485, 0.781], ["Zn", 0.8958, 0.511, 0.7516], ["Zn", 0.3103, 0.8416, 0.6559], ["O", 0.9152, 0.9299, 0.8772], ["Zn", 0.7675, 0.7412, 0.7999], ["Zn", 0.653, 0.7764, 0.6481], ["O", 0.8426, 0.6679, 0.965], ["Zn", 0.5445, 0.7135, 0.6992], ["O", 0.0022, 0.9957, 0.5847], ["O", 0.1676, 0.5152, 0.6211], ["Zn", 0.4804, 0.3257, 0.5996], ["O", 0.1023, 0.4989, 0.9117], ["Zn", 0.2362, 0.9392, 0.8385], ["Zn", 0.3635, 0.4051, 0.808], ["Ga", 0.6786, 0.9939, 0.8184], ["O", 0.0426, 0.2438, 0.6463], ["O", 0.9154, 0.0409, 0.6894], ["O", 0.4784, 0.6531, 0.6638], ["O", 0.4122, 0.7058, 0.745], ["Zn", 0.126, 0.4754, 0.7928], ["O", 0.8474, 0.177, 0.9615], ["O", 0.3747, 0.532, 0.9193], ["Zn", 0.9409, 0.9001, 0.662], ["Zn", 0.8833, 0.741, 0.8933], ["Zn", 0.383, 0.3647, 0.9336], ["O", 0.5357, 0.3743, 0.8182], ["O", 0.5163, 0.0189, 0.5816], ["Zn", 0.4973, 0.6481, 0.9479]]}, "structure_after_r2scan": {"lattice_angstrom": [[9.567, 5.524, 0.0], [-9.567, 5.524, 0.0], [0.0, 0.0, 51.368]], "sites_fractional": [["Ga", 0.0012, 0.5035, 0.5446], ["Ga", 0.1684, 0.8335, 0.5473], ["Ga", 0.9994, 0.9988, 0.5473], ["Ga", 0.1624, 0.333, 0.5447], ["Ga", 0.3351, 0.6675, 0.5451], ["Ga", 0.3329, 0.1636, 0.5455], ["Ga", 0.4959, 0.497, 0.5451], ["Ga", 0.6641, 0.834, 0.5482], ["Ga", 0.504, 0.004, 0.5459], ["Ga", 0.6691, 0.3382, 0.5455], ["Ga", 0.8309, 0.6655, 0.5442], ["Ga", 0.8334, 0.1674, 0.5483], ["N", 0.1686, 0.6695, 0.5334], ["N", 0.3336, 0.9981, 0.5338], ["N", 0.1652, 0.1652, 0.534], ["N", 0.3306, 0.4985, 0.533], ["N", 0.5011, 0.836, 0.5334], ["N", 0.4991, 0.3314, 0.5334], ["N", 0.6637, 0.6667, 0.5336], ["N", 0.8341, 0.0011, 0.535], ["N", 0.6705, 0.1711, 0.534], ["N", 0.8343, 0.5017, 0.5325], ["N", 0.0015, 0.8344, 0.5343], ["N", 0.9961, 0.3333, 0.5336], ["Ga", 0.1672, 0.6677, 0.4956], ["Ga", 0.3334, 0.9993, 0.4958], ["Ga", 0.1662, 0.1661, 0.4958], ["Ga", 0.333, 0.5, 0.4953], ["Ga", 0.5008, 0.834, 0.4958], ["Ga", 0.5, 0.3331, 0.4955], ["Ga", 0.666, 0.6674, 0.4957], ["Ga", 0.8333, 0.0002, 0.4965], ["Ga", 0.6678, 0.1673, 0.496], ["Ga", 0.8333, 0.5, 0.495], ["Ga", 0.0009, 0.8341, 0.4959], ["Ga", 0.9986, 0.3327, 0.4957], ["N", 0.0, 0.5, 0.4832], ["N", 0.1667, 0.8333, 0.4832], ["N", 0.0, 0.0, 0.4832], ["N", 0.1667, 0.3333, 0.4832], ["N", 0.3333, 0.6667, 0.4832], ["N", 0.3333, 0.1667, 0.4832], ["N", 0.5, 0.5, 0.4832], ["N", 0.6667, 0.8333, 0.4832], ["N", 0.5, 0.0, 0.4832], ["N", 0.6667, 0.3333, 0.4832], ["N", 0.8333, 0.6667, 0.4832], ["N", 0.8333, 0.1667, 0.4832], ["Ga", 0.0, 0.5, 0.4451], ["Ga", 0.1667, 0.8333, 0.4451], ["Ga", 0.0, 0.0, 0.4451], ["Ga", 0.1667, 0.3333, 0.4451], ["Ga", 0.3333, 0.6667, 0.4451], ["Ga", 0.3333, 0.1667, 0.4451], ["Ga", 0.5, 0.5, 0.4451], ["Ga", 0.6667, 0.8333, 0.4451], ["Ga", 0.5, 0.0, 0.4451], ["Ga", 0.6667, 0.3333, 0.4451], ["Ga", 0.8333, 0.6667, 0.4451], ["Ga", 0.8333, 0.1667, 0.4451], ["N", 0.1667, 0.6667, 0.4326], ["N", 0.3333, 1.0, 0.4326], ["N", 0.1667, 0.1667, 0.4326], ["N", 0.3333, 0.5, 0.4326], ["N", 0.5, 0.8333, 0.4326], ["N", 0.5, 0.3333, 0.4326], ["N", 0.6667, 0.6667, 0.4326], ["N", 0.8333, 1.0, 0.4326], ["N", 0.6667, 0.1667, 0.4326], ["N", 0.8333, 0.5, 0.4326], ["N", 0.0, 0.8333, 0.4326], ["N", 1.0, 0.3333, 0.4326], ["Ga", 0.1667, 0.6667, 0.3945], ["Ga", 0.3333, 1.0, 0.3945], ["Ga", 0.1667, 0.1667, 0.3945], ["Ga", 0.3333, 0.5, 0.3945], ["Ga", 0.5, 0.8333, 0.3945], ["Ga", 0.5, 0.3333, 0.3945], ["Ga", 0.6667, 0.6667, 0.3945], ["Ga", 0.8333, 1.0, 0.3945], ["Ga", 0.6667, 0.1667, 0.3945], ["Ga", 0.8333, 0.5, 0.3945], ["Ga", 0.0, 0.8333, 0.3945], ["Ga", 1.0, 0.3333, 0.3945], ["N", 0.0, 0.5, 0.3821], ["N", 0.1667, 0.8333, 0.3821], ["N", 0.0, 0.0, 0.3821], ["N", 0.1667, 0.3333, 0.3821], ["N", 0.3333, 0.6667, 0.3821], ["N", 0.3333, 0.1667, 0.3821], ["N", 0.5, 0.5, 0.3821], ["N", 0.6667, 0.8333, 0.3821], ["N", 0.5, 0.0, 0.3821], ["N", 0.6667, 0.3333, 0.3821], ["N", 0.8333, 0.6667, 0.3821], ["N", 0.8333, 0.1667, 0.3821], ["Ga", 0.0, 0.5, 0.344], ["Ga", 0.1667, 0.8333, 0.344], ["Ga", 0.0, 0.0, 0.344], ["Ga", 0.1667, 0.3333, 0.344], ["Ga", 0.3333, 0.6667, 0.344], ["Ga", 0.3333, 0.1667, 0.344], ["Ga", 0.5, 0.5, 0.344], ["Ga", 0.6667, 0.8333, 0.344], ["Ga", 0.5, 0.0, 0.344], ["Ga", 0.6667, 0.3333, 0.344], ["Ga", 0.8333, 0.6667, 0.344], ["Ga", 0.8333, 0.1667, 0.344], ["N", 0.1667, 0.6667, 0.3315], ["N", 0.3333, 1.0, 0.3315], ["N", 0.1667, 0.1667, 0.3315], ["N", 0.3333, 0.5, 0.3315], ["N", 0.5, 0.8333, 0.3315], ["N", 0.5, 0.3333, 0.3315], ["N", 0.6667, 0.6667, 0.3315], ["N", 0.8333, 1.0, 0.3315], ["N", 0.6667, 0.1667, 0.3315], ["N", 0.8333, 0.5, 0.3315], ["N", 0.0, 0.8333, 0.3315], ["N", 1.0, 0.3333, 0.3315], ["H", 0.3333, 1.0, 0.3116], ["H", 0.1667, 0.1667, 0.3116], ["H", 0.3333, 0.5, 0.3116], ["H", 0.5, 0.8333, 0.3116], ["H", 0.6667, 0.6667, 0.3116], ["H", 0.6667, 0.1667, 0.3116], ["H", 0.8333, 0.5, 0.3116], ["H", 0.0, 0.8333, 0.3116], ["H", 1.0, 0.3333, 0.3116], ["Ga", 0.0004, 0.5019, 0.0007], ["Ga", 0.1711, 0.8362, 0.0017], ["Ga", 0.9969, 0.9962, 0.0015], ["Ga", 0.1688, 0.335, 0.9998], ["Ga", 0.3337, 0.6659, 0.9995], ["Ga", 0.329, 0.1629, 0.0015], ["Ga", 0.5016, 0.4948, 0.9968], ["Ga", 0.6629, 0.8315, 0.9993], ["Ga", 0.5007, 0.0016, 0.9983], ["Ga", 0.663, 0.3292, 0.0021], ["Ga", 0.8321, 0.6653, 0.0012], ["Ga", 0.8358, 0.1682, 0.9993], ["N", 0.1679, 0.6668, 0.0127], ["N", 0.3366, 0.0007, 0.0135], ["N", 0.163, 0.1654, 0.0127], ["N", 0.3367, 0.5004, 0.0117], ["N", 0.4988, 0.8339, 0.0118], ["N", 0.4962, 0.3298, 0.013], ["N", 0.6653, 0.6664, 0.012], ["N", 0.8308, 0.9991, 0.0119], ["N", 0.669, 0.1641, 0.0126], ["N", 0.8318, 0.4983, 0.0129], ["N", 0.0008, 0.832, 0.0132], ["N", 0.0005, 0.3344, 0.0123], ["Ga", 0.1673, 0.6666, 0.0506], ["Ga", 0.3347, 0.0004, 0.0509], ["Ga", 0.1664, 0.167, 0.0507], ["Ga", 0.3346, 0.5003, 0.0498], ["Ga", 0.4997, 0.8338, 0.0499], ["Ga", 0.4993, 0.3337, 0.0506], ["Ga", 0.6656, 0.6663, 0.05], ["Ga", 0.8323, 0.9998, 0.0503], ["Ga", 0.6668, 0.1655, 0.0504], ["Ga", 0.8334, 0.4999, 0.0508], ["Ga", 0.0001, 0.833, 0.0509], ["Ga", 0.9999, 0.3332, 0.0503], ["N", 0.0, 0.5, 0.063], ["N", 0.1667, 0.8333, 0.063], ["N", 0.0, 0.0, 0.063], ["N", 0.1667, 0.3333, 0.063], ["N", 0.3333, 0.6667, 0.063], ["N", 0.3333, 0.1667, 0.063], ["N", 0.5, 0.5, 0.063], ["N", 0.6667, 0.8333, 0.063], ["N", 0.5, 0.0, 0.063], ["N", 0.6667, 0.3333, 0.063], ["N", 0.8333, 0.6667, 0.063], ["N", 0.8333, 0.1667, 0.063], ["Ga", 0.0, 0.5, 0.1011], ["Ga", 0.1667, 0.8333, 0.1011], ["Ga", 0.0, 0.0, 0.1011], ["Ga", 0.1667, 0.3333, 0.1011], ["Ga", 0.3333, 0.6667, 0.1011], ["Ga", 0.3333, 0.1667, 0.1011], ["Ga", 0.5, 0.5, 0.1011], ["Ga", 0.6667, 0.8333, 0.1011], ["Ga", 0.5, 0.0, 0.1011], ["Ga", 0.6667, 0.3333, 0.1011], ["Ga", 0.8333, 0.6667, 0.1011], ["Ga", 0.8333, 0.1667, 0.1011], ["N", 0.1667, 0.6667, 0.1136], ["N", 0.3333, 1.0, 0.1136], ["N", 0.1667, 0.1667, 0.1136], ["N", 0.3333, 0.5, 0.1136], ["N", 0.5, 0.8333, 0.1136], ["N", 0.5, 0.3333, 0.1136], ["N", 0.6667, 0.6667, 0.1136], ["N", 0.8333, 1.0, 0.1136], ["N", 0.6667, 0.1667, 0.1136], ["N", 0.8333, 0.5, 0.1136], ["N", 0.0, 0.8333, 0.1136], ["N", 1.0, 0.3333, 0.1136], ["Ga", 0.1667, 0.6667, 0.1517], ["Ga", 0.3333, 1.0, 0.1517], ["Ga", 0.1667, 0.1667, 0.1517], ["Ga", 0.3333, 0.5, 0.1517], ["Ga", 0.5, 0.8333, 0.1517], ["Ga", 0.5, 0.3333, 0.1517], ["Ga", 0.6667, 0.6667, 0.1517], ["Ga", 0.8333, 1.0, 0.1517], ["Ga", 0.6667, 0.1667, 0.1517], ["Ga", 0.8333, 0.5, 0.1517], ["Ga", 0.0, 0.8333, 0.1517], ["Ga", 1.0, 0.3333, 0.1517], ["N", 0.0, 0.5, 0.1641], ["N", 0.1667, 0.8333, 0.1641], ["N", 0.0, 0.0, 0.1641], ["N", 0.1667, 0.3333, 0.1641], ["N", 0.3333, 0.6667, 0.1641], ["N", 0.3333, 0.1667, 0.1641], ["N", 0.5, 0.5, 0.1641], ["N", 0.6667, 0.8333, 0.1641], ["N", 0.5, 0.0, 0.1641], ["N", 0.6667, 0.3333, 0.1641], ["N", 0.8333, 0.6667, 0.1641], ["N", 0.8333, 0.1667, 0.1641], ["Ga", 0.0, 0.5, 0.2022], ["Ga", 0.1667, 0.8333, 0.2022], ["Ga", 0.0, 0.0, 0.2022], ["Ga", 0.1667, 0.3333, 0.2022], ["Ga", 0.3333, 0.6667, 0.2022], ["Ga", 0.3333, 0.1667, 0.2022], ["Ga", 0.5, 0.5, 0.2022], ["Ga", 0.6667, 0.8333, 0.2022], ["Ga", 0.5, 0.0, 0.2022], ["Ga", 0.6667, 0.3333, 0.2022], ["Ga", 0.8333, 0.6667, 0.2022], ["Ga", 0.8333, 0.1667, 0.2022], ["N", 0.1667, 0.6667, 0.2147], ["N", 0.3333, 1.0, 0.2147], ["N", 0.1667, 0.1667, 0.2147], ["N", 0.3333, 0.5, 0.2147], ["N", 0.5, 0.8333, 0.2147], ["N", 0.5, 0.3333, 0.2147], ["N", 0.6667, 0.6667, 0.2147], ["N", 0.8333, 1.0, 0.2147], ["N", 0.6667, 0.1667, 0.2147], ["N", 0.8333, 0.5, 0.2147], ["N", 0.0, 0.8333, 0.2147], ["N", 1.0, 0.3333, 0.2147], ["H", 0.3333, 1.0, 0.2346], ["H", 0.1667, 0.1667, 0.2346], ["H", 0.3333, 0.5, 0.2346], ["H", 0.5, 0.8333, 0.2346], ["H", 0.6667, 0.6667, 0.2346], ["H", 0.6667, 0.1667, 0.2346], ["H", 0.8333, 0.5, 0.2346], ["H", 0.0, 0.8333, 0.2346], ["H", 1.0, 0.3333, 0.2346], ["N", 0.6302, 0.9051, 0.7073], ["Zn", 0.6419, 0.0663, 0.8778], ["O", 0.5551, 0.5491, 0.7122], ["N", 0.4128, 0.3566, 0.7689], ["O", 0.6809, 0.3626, 0.5817], ["O", 0.3264, 0.8073, 0.9094], ["Zn", 0.3979, 0.1255, 0.8893], ["O", 0.3267, 0.1527, 0.5816], ["Zn", 0.29, 0.2069, 0.7474], ["Zn", 0.4983, 0.84, 0.5971], ["O", 0.8584, 0.9025, 0.7422], ["Zn", 0.3452, 0.8413, 0.9472], ["Zn", 0.9359, 0.9621, 0.7771], ["Zn", 0.0279, 0.1707, 0.8165], ["N", 0.5733, 0.1881, 0.8697], ["Ga", 0.4853, 0.1677, 0.9499], ["Zn", 0.5435, 0.2086, 0.8339], ["Ga", 0.7811, 0.5924, 0.6476], ["Zn", 0.2528, 0.1371, 0.7974], ["Zn", 0.1914, 0.6801, 0.6016], ["O", 0.9296, 0.6529, 0.6248], ["Zn", 0.1209, 0.128, 0.7006], ["Zn", 0.6526, 0.6587, 0.5937], ["O", 0.33, 0.6669, 0.9629], ["O", 0.3384, 0.6638, 0.5809], ["Zn", 0.1123, 0.4436, 0.6538], ["O", 0.1498, 0.028, 0.6658], ["Zn", 0.4519, 0.4819, 0.6467], ["O", 0.8266, 0.6556, 0.5804], ["Zn", 0.1733, 0.8141, 0.8944], ["Zn", 0.9991, 0.3515, 0.601], ["O", 0.7086, 0.0316, 0.9099], ["Zn", 0.1012, 0.0405, 0.8926], ["Zn", 0.0132, 0.6888, 0.9501], ["O", 0.1781, 0.848, 0.9655], ["N", 0.4637, 0.2449, 0.919], ["Zn", 0.83, 0.3564, 0.6599], ["Ga", 0.8843, 0.1035, 0.6584], ["O", 0.749, 0.7472, 0.9143], ["Zn", 0.6832, 0.4939, 0.9465], ["N", 0.9967, 0.6632, 0.8797], ["O", 0.5186, 0.8611, 0.8043], ["O", 0.6862, 0.9523, 0.8553], ["O", 0.7057, 0.4287, 0.6682], ["O", 0.2197, 0.2367, 0.8243], ["O", 0.1408, 0.1376, 0.9242], ["Zn", 0.7286, 0.1998, 0.7511], ["O", 0.8415, 0.3622, 0.6217], ["Zn", 0.3744, 0.3998, 0.7014], ["O", 0.1449, 0.3244, 0.5807], ["O", 0.8358, 0.1694, 0.5852], ["Ga", 0.9596, 0.5205, 0.9027], ["O", 0.4504, 0.0505, 0.6743], ["O", 0.065, 0.8508, 0.9226], ["N", 0.6601, 0.831, 0.5851], ["O", 0.0117, 0.4576, 0.6827], ["Zn", 0.7137, 0.5073, 0.8343], ["O", 0.7675, 0.1664, 0.669], ["O", 0.7757, 0.6975, 0.8371], ["O", 0.866, 0.4828, 0.8251], ["Zn", 0.8369, 0.3272, 0.8043], ["O", 0.511, 0.1927, 0.622], ["O", 0.3573, 0.8485, 0.6217], ["Zn", 0.0061, 0.3257, 0.7087], ["Zn", 0.2157, 0.2096, 0.6502], ["Zn", 0.662, 0.0088, 0.9462], ["O", 0.0031, 0.5175, 0.5806], ["O", 0.4833, 0.4863, 0.5811], ["Ga", 0.8497, 0.5066, 0.5983], ["O", 0.185, 0.3264, 0.709], ["Zn", 0.3354, 0.7301, 0.8199], ["Zn", 0.9922, 0.8149, 0.5977], ["O", 0.6535, 0.3134, 0.9663], ["Zn", 0.6466, 0.3194, 0.8989], ["Zn", 0.3636, 0.0135, 0.602], ["N", 0.1814, 0.7559, 0.8247], ["O", 0.3128, 0.1383, 0.9655], ["O", 0.3425, 0.5662, 0.806], ["N", 0.9929, 0.3004, 0.7975], ["N", 0.7959, 0.4393, 0.9214], ["O", 0.2273, 0.9919, 0.8731], ["Zn", 0.5203, 0.7051, 0.7872], ["Zn", 0.5141, 0.2379, 0.6584], ["N", 0.8811, 0.1919, 0.7342], ["Zn", 0.76, 0.9072, 0.8973], ["O", 0.1631, 0.3356, 0.964], ["Zn", 0.0913, 0.7304, 0.791], ["Zn", 0.5296, 0.8865, 0.7386], ["O", 0.8084, 0.7176, 0.6737], ["N", 0.5013, 0.012, 0.961], ["Zn", 0.2632, 0.6414, 0.7529], ["Ga", 0.8178, 0.0071, 0.7198], ["O", 0.366, 0.064, 0.8107], ["Zn", 0.0434, 0.6431, 0.6983], ["Zn", 0.6741, 0.1974, 0.6017], ["Zn", 0.4909, 0.0233, 0.7908], ["O", 0.24, 0.0841, 0.7199], ["N", 0.8304, 0.9442, 0.6378], ["N", 0.8556, 0.9804, 0.8103], ["Zn", 0.0015, 0.2256, 0.7643], ["O", 0.6441, 0.6404, 0.7778], ["Zn", 0.3027, 0.6276, 0.9054], ["Zn", 0.8259, 0.9896, 0.6006], ["Zn", 0.8164, 0.8156, 0.9487], ["O", 0.3993, 0.3206, 0.67], ["O", 0.6338, 0.5796, 0.6285], ["N", 0.8953, 0.6061, 0.7222], ["N", 0.518, 0.4908, 0.9607], ["Ga", 0.1507, 0.0003, 0.9473], ["O", 0.6588, 0.8354, 0.9624], ["O", 0.5439, 0.0423, 0.7553], ["O", 0.1687, 0.8341, 0.5842], ["Zn", 0.5106, 0.5335, 0.7498], ["Zn", 0.8392, 0.8926, 0.8447], ["Zn", 0.9016, 0.7588, 0.7405], ["Zn", 0.7328, 0.5548, 0.7009], ["Zn", 0.2697, 0.9896, 0.6923], ["Zn", 0.1639, 0.4933, 0.9483], ["O", 0.1188, 0.127, 0.7705], ["Zn", 0.1748, 0.1783, 0.5949], ["Zn", 0.5986, 0.0262, 0.6856], ["O", 0.0022, 0.5119, 0.9642], ["O", 0.2129, 0.7914, 0.6862], ["N", 0.0995, 0.5896, 0.7684], ["Zn", 0.8307, 0.337, 0.9491], ["O", 0.9889, 0.9845, 0.9648], ["O", 0.7507, 0.3644, 0.7694], ["O", 0.6643, 0.1448, 0.8123], ["Zn", 0.3096, 0.4861, 0.5983], ["Zn", 0.0173, 0.1684, 0.9479], ["O", 0.3206, 0.3329, 0.6207], ["Zn", 0.015, 0.6277, 0.8443], ["O", 0.9638, 0.7877, 0.7786], ["Zn", 0.5917, 0.3798, 0.7794], ["Zn", 0.918, 0.5143, 0.7522], ["Zn", 0.326, 0.8488, 0.6567], ["O", 0.9248, 0.9305, 0.8776], ["Zn", 0.7988, 0.7267, 0.8008], ["Zn", 0.6619, 0.7802, 0.6464], ["O", 0.8417, 0.6679, 0.9649], ["Zn", 0.5641, 0.7168, 0.6971], ["O", 0.0066, 0.9955, 0.585], ["O", 0.1721, 0.5155, 0.621], ["Zn", 0.485, 0.326, 0.5998], ["O", 0.1013, 0.4931, 0.9122], ["Zn", 0.2479, 0.938, 0.839], ["Zn", 0.376, 0.4002, 0.8075], ["Ga", 0.6955, 0.9957, 0.8202], ["O", 0.0577, 0.2476, 0.6485], ["O", 0.9294, 0.0408, 0.6903], ["O", 0.4874, 0.6586, 0.6622], ["O", 0.4429, 0.6877, 0.7484], ["Zn", 0.146, 0.4797, 0.7946], ["O", 0.8477, 0.1755, 0.9617], ["O", 0.3839, 0.5306, 0.9179], ["Zn", 0.952, 0.9021, 0.6627], ["Zn", 0.8875, 0.7415, 0.8931], ["Zn", 0.3831, 0.3614, 0.9329], ["O", 0.5465, 0.373, 0.8177], ["O", 0.5205, 0.0195, 0.5817], ["Zn", 0.4981, 0.6448, 0.9475]]}, "definitions": "The barrier for holes is the channel's valence edge less the insulator's, and that for electrons is the insulator's conduction edge less the channel's. By our own rule, the glass's valence edge passes over one filled level for every 20 anions, which in oxides usually puts it 0.2 to 0.7 eV under the highest, and with nitrogen can put it further. Its conduction edge passes over up to as many empty levels that are spread over fewer than ten atoms.", "run_times": ["r²SCAN and HSE06 on the channel's crystal (4 atoms): 11 s on 16 vCPUs (Intel Xeon).", "melt, quench and vibrations of the glass with PET-MAD, 6 runs (137 atoms): 2,970 to 6,340 s each on 4 vCPUs (AMD EPYC).", "r²SCAN relaxation of the glass in the DFT code, 6 runs (137 atoms): 300 to 869 s each on 16 vCPUs (Intel Xeon).", "levels of the glass in the DFT code, once with HSE06 and twice with dielectric-dependent PBE0, 6 runs (137 atoms): 834 to 1,335 s each on 16 vCPUs (Intel Xeon).", "melt and quench of the insulator on the channel with PET-MAD, 10 runs (329 atoms): 1,541 to 2,357 s each on 16 vCPUs (AMD EPYC).", "r²SCAN relaxation of the stack in the DFT code, 10 runs (419 atoms): 474 to 959 s each on 16 vCPUs (Intel Xeon)."]}